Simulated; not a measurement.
{"formula": "Mg4Pt2AgAu", "space_group": "R-3m", "property": "relaxed structure and formation energy", "method": {"name": "r²SCAN", "program": "our DFT code", "known_error": "On alloys and other crystals with few anions or none in our tests, it missed measured formation enthalpies by 0.05 eV per atom and volumes by 1.5% on average. Its competing phases and elements may have used any of our builds. Put on one zero, their energies agreed within 0.13 meV per atom in nine of ten, but about one magnetic run in fifty ended in another state."}, "notes": ["A learned potential took the relaxation's first steps, and DFT finished it. No distortion of lower symmetry was looked for, except any that an order of spins or orbitals brings, so the crystal may be unstable against one.", "The values with spin–orbit coupling rest on a further run, with no atom moved. All the others leave it out. In our tests on six compounds, our DFT code and VASP differed by 0.01 eV per atom on average in the coupling's effect on the formation energy.", "The hull is built from a list of measured and predicted phases of these elements, in the same method. Most of those were relaxed by a learned potential and then loosely by DFT, which in a few left the potential's cell as it was.", "In our tests the cohesive energies of 22 transition metals missed by 0.4 eV per atom on average, and a compound carries its elements' errors in proportion.", "The states at the Fermi level are averaged over about 0.1 eV.", "A label such as Mg1 counts that element's sites, in the structure's order.", "The formation energy is relative to hcp Mg, fcc Pt, fcc Ag and fcc Au.", "Our list of phases has no other structure of this formula, so none was compared."], "structure": {"cell": {"a": 4.535, "c": 22.226}, "sites": [["Mg", "6c", 0, 0, 0.126], ["Mg", "6c", 0, 0, 0.3759], ["Pt", "6c", 0, 0, 0.2513], ["Ag", "3a", 0, 0, 0], ["Au", "3b", 0, 0, 0.5]], "relaxed_in": "r²SCAN", "before_relaxation": {"source": "a calculated one from the Alexandria database", "space_group": "R-3m", "cell": {"a": 4.588, "c": 22.337}, "sites": [["Mg", "6c", 0, 0, 0.1256], ["Mg", "6c", 0, 0, 0.376], ["Pt", "6c", 0, 0, 0.2512], ["Ag", "3a", 0, 0, 0], ["Au", "3b", 0, 0, 0.5]]}}, "values": {"formation_energy_eV_per_atom": -0.662, "energy_above_hull_meV_per_atom": 10, "cohesive_energy_eV_per_atom": 3.72, "band_gap_eV": 0.0, "states_at_fermi_level_per_eV_per_atom": 0.3, "unenhanced_sommerfeld_coefficient_mJ_per_K2_per_mol_of_atoms": 0.72, "density_g_per_cm3": 9.97, "volume_Å3_per_atom": 16.49, "magnetic_order": "none", "formation_energy_with_spin_orbit_eV_per_atom": -0.641, "band_gap_with_spin_orbit_eV": 0.0, "states_at_fermi_level_with_spin_orbit_per_eV_per_atom": 0.32, "dimensions_of_bonding": 3, "is_polar": false, "nearest_neighbours_Å": {"Mg–Au": 2.76, "Mg–Pt": 2.76, "Mg–Ag": 2.78}, "neighbours": {"Mg1": "3 Au at 2.77 Å, 4 Pt at 2.79 Å, 1 Ag at 2.80 Å and 6 Mg (3 at 3.18 and 3 at 3.21 Å)", "Mg2": "1 Au at 2.76 Å, 4 Pt (3 at 2.76 and 1 at 2.77 Å), 3 Ag at 2.78 Å and 6 Mg (3 at 3.21 and 3 at 3.23 Å)", "Pt": "8 Mg (3 at 2.76, 1 at 2.77 and 4 at 2.79 Å), 3 Ag at 3.19 Å and 3 Au at 3.22 Å", "Ag": "8 Mg (6 at 2.78 and 2 at 2.80 Å) and 6 Pt at 3.19 Å", "Au": "8 Mg (2 at 2.76 and 6 at 2.77 Å) and 6 Pt at 3.22 Å"}, "lowest_mixture_of_other_formulas": [{"formula": "MgPt", "space_group": "P4/mmm", "share_of_atoms": 0.375, "formation_energy_eV_per_atom": -0.912, "structure_is_by_analogy": true}, {"formula": "Mg3AgAu2", "space_group": "P-3m1", "share_of_atoms": 0.375, "formation_energy_eV_per_atom": -0.493, "structure_is_from": "Alexandria"}, {"formula": "Mg2PtAg", "space_group": "Fm-3m", "share_of_atoms": 0.25, "formation_energy_eV_per_atom": -0.583, "structure_is_from": "the Materials Project"}], "energy_above_that_mixture_meV_per_atom": 10}, "notes_on_the_results": {"notes": ["No lower state came from starting with parallel spins."]}, "run_times": {"relaxation_and_ground_state": ["The learned potential PET-MAD, first guess at the structure, which DFT may not use (8 atoms): 13 s on 4 vCPUs (AMD EPYC).", "Our DFT code, r²SCAN single point, 5 runs (8 atoms): from 8 s (256 k-points, light settings) to 19 s (864 k-points) on 4 vCPUs (AMD EPYC), summing to 59 s.", "Our DFT code, r²SCAN relaxation (8 atoms, 256 k-points, 5 steps): 17 s on 4 vCPUs (AMD EPYC).", "Our DFT code, r²SCAN single point with band energies (8 atoms, 392 k-points, bands at 180 k-points): 8 s on 16 vCPUs (AMD EPYC).", "Our DFT code, r²SCAN single point with density of states (8 atoms, 196 k-points, 1,568-point k-mesh for the density of states): 15 s on 4 vCPUs (AMD EPYC).", "Our DFT code, r²SCAN+SOC single point with density of states (8 atoms, 196 k-points, 1,568-point k-mesh for the density of states): 20 s on 16 vCPUs (AMD EPYC).", "Together these used 14 vCPU-minutes."]}}